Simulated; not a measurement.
{"formula": "ZnAlAsSe", "space_group": "R3m", "property": "Raman spectrum", "method": {"name": "harmonic modes at Γ, from force constants, Born charges and Raman tensors by perturbation theory in r²SCAN, with Placzek's formula for a powder's areas at 532 nm and 300 K, off resonance", "program": "The DFT code, with our own scripts for the modes, their symmetries and their areas", "known_error": "In our tests on 40 insulators, half of 110 measured Raman lines were met within 1.4%, and nine in ten within 7%; the line of largest area was the one that is measured strongest in 8 of 10 crystals (whose spectra we took from memory), and no efficiency was set against a measured one."}, "notes": ["Strongest means of largest area. Widths aren't calculated, and a narrow line may stand taller.", "Stability away from Γ wasn't calculated.", "The remaining notes are on the crystal's structure and ground state.", "The gap in r²SCAN is typically 20 to 30% too narrow, by our tests."], "caution": "Some of these results are doubtful; see the notes after them.", "structure": {"cell": {"a": 4.011, "c": 19.63}, "sites": [["Zn", "3a", 0, 0, 0], ["Al", "3a", 0, 0, 0.496], ["As", "3a", 0, 0, 0.1234], ["Se", "3a", 0, 0, 0.6205]], "relaxed_in": "r²SCAN", "starting_structure": "a calculated one, made by putting other elements into a structure from the Materials Project or the Crystallography Open Database and relaxing it with the learned potential PET-OMat"}, "values": {"lines_allowed_by_symmetry": 6, "strongest_line_cm-1": 189, "strongest_line_percent_of_area": 27, "strongest_line_efficiency_1e-9_per_cm_per_sr": 120, "total_efficiency_1e-9_per_cm_per_sr": 450, "lines": [{"frequency_cm-1": 66, "symmetry": "E", "area_percent_of_strongest": 8, "kinetic_energy_and_motion": "As 43%, Zn 24%, Se 17%"}, {"frequency_cm-1": 188, "symmetry": "E", "area_percent_of_strongest": 59, "kinetic_energy_and_motion": "Se 50%, Zn 49%"}, {"frequency_cm-1": 189, "symmetry": "A1", "area_percent_of_strongest": 100, "kinetic_energy_and_motion": "Se 56%, Zn 32%"}, {"frequency_cm-1": 235, "symmetry": "A1", "area_percent_of_strongest": 63, "kinetic_energy_and_motion": "As 55%, Zn 41%; stretches Zn–As"}, {"frequency_cm-1": 348, "symmetry": "A1", "area_percent_of_strongest": 50, "kinetic_energy_and_motion": "Al 87%"}, {"frequency_cm-1": 366, "symmetry": "E", "area_percent_of_strongest": 95, "kinetic_energy_and_motion": "Al 74%, As 26%; stretches Al–As"}], "optical_modes_by_where_symmetry_allows_them": {"Raman and infrared": "3A1 + 3E"}, "mean_electronic_permittivity": 7.3}, "ground_state": {"method": "r²SCAN", "program": "dft", "energy_above_hull_meV_per_atom": 1, "magnetic_order": "none"}, "notes_on_the_results": {"notes": ["The line at 366 cm⁻¹ is 95% as strong as the strongest, so a small error could make them change places.", "With a least direct gap of only 2.00 eV in r²SCAN, the Raman strengths are rough, and in our test a gap of 1.2 eV gave ZnO the wrong strongest line. They grow fast as a gap narrows, so any error in the gap shows in them, and a laser of 2.33 eV that is near the real gap, or above it, gives other strengths, by resonance.", "Polar modes are given at their transverse frequencies, with only the Raman area that is scattered near those. Their longitudinal and oblique waves scatter at other frequencies, up to 393 cm⁻¹, and are left out of the lines, the total and the shares."]}, "run_times": {"this_property": ["r²SCAN DFPT Γ-point phonons, permittivity and Born charges with their ground state (4 atoms, 196 k-points, 256-point k-mesh for the field's response in a reduced basis): 4.5 min on 4 vCPUs (Intel Xeon).", "r²SCAN DFPT Raman tensors and χ⁽²⁾ with their ground state (4 atoms, 6×6×6 k-mesh, 12×12×12 k-mesh for the field's response in a reduced basis): 8.7 min on 16 vCPUs (Intel Xeon).", "Together these used 2.6 vCPU-hours."]}}